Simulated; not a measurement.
{"formula": "FeTiAsO6", "space_group": "P-31c", "property": "altermagnetism and spin splitting", "method": {"name": "r²SCAN+U (U = 2.5 eV on Fe and 1.4 eV on Ti)", "program": "dft", "known_error": "Its classing of a given order agreed with a second analysis for all 137 antiferromagnets in our tests, and r²SCAN overstated the largest splitting by 40% in the one metal that we set against photoemission (Yang et al., arXiv:2405.12575)."}, "notes": ["In the calculated order, spins are opposed in all of the Fe–Fe pairs at 4.35 Å and in none at 4.90 Å. The real crystal's pattern can be another.", "The remaining notes are on the crystal's structure and ground state.", "In our tests on oxides, the gap in r²SCAN with a U missed measured ones by 0.5 eV on average, and was about as often too wide as too narrow.", "r²SCAN+U can choose the wrong magnetic order, or give one to a crystal that really has none."], "values": {"is_altermagnet": true, "largest_spin_moment_within_a_sphere_μB": 4.09, "wave_type": "g", "mean_splitting_in_the_top_1_eV_of_filled_states_eV": 0.03, "mean_splitting_in_the_bottom_1_eV_of_empty_states_eV": 0.01, "largest_splitting_in_those_filled_states_eV": 0.186, "is_clearly_below_other_sorts_of_order": true, "best_other_order_less_best_altermagnet_meV_per_magnetic_atom": 5.9}, "structure": {"cell": {"a": 4.897, "c": 8.7}, "sites": [["Fe", "2b", 0, 0, 0], ["Ti", "2c", "1/3", "2/3", 0.25], ["As", "2d", "2/3", "1/3", 0.25], ["O", "12i", 0.0187, 0.3586, 0.633]], "relaxed_in": "r²SCAN+U (U = 2.5 eV on Fe and 1.4 eV on Ti)", "starting_structure": "a calculated one from the Alexandria database"}, "ground_state": {"method": "r²SCAN+U", "program": "dft", "energy_above_hull_meV_per_atom": 70, "magnetic_order": "antiferromagnetic"}, "notes_on_the_results": {"notes": ["It is an altermagnet, of g-wave type. No translation or inversion takes one spin's atoms to the other's, but a twofold rotation does. So the two spins' bands are split, with a sign that changes across four surfaces through Γ. Of the orders that were searched, the best that isn't an altermagnet lies 5.9 meV per Fe higher. That compares the best order of each sort on the structure and k-points of the search's rougher runs, and so leaves out what each gains by relaxing. An order that alternates from cell to cell is no altermagnet. For each of the 3 distinct ways to double the cell, the one that is most like this order was also run, with no atom moved from this order's own relaxed structure. The lowest of those, which alternates across the (101) planes, lies 8.4 meV per Fe higher. The energy that is given for the best other order counts the lowest of the doubled cells too.", "The splittings leave out spin–orbit coupling, and are between each band and the same band of the other spin at its k-point. A mean splitting is over a mesh of 1,009 k-points that is skewed to keep off the planes where symmetry allows no splitting. The largest splitting found in the top 1 eV of the filled states is 0.19 eV, between −0.83 and −0.65 eV from the valence top, at a point near k = (0.26, 0.14, 0.06). Bands are paired in order of energy, which understates a splitting where they cross. Here k is in the reciprocal axes of the conventional cell."]}, "run_times": {"this_property": ["r²SCAN+U single point with band energies (18 atoms, 320 k-points, bands at 504 k-points, spin-polarised): 52 s on 16 vCPUs (AMD EPYC).", "r²SCAN+U single point, 4 runs (spin-polarised): from 9 s (18 atoms, 144 k-points) to 38 s (36 atoms, 72 k-points) on 16 vCPUs (AMD EPYC), summing to 96 s.", "Together these used 39 vCPU-minutes."]}}